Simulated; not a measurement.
{"formula": "Nb4Co2N", "space_group": "Fd-3m", "property": "relaxed structure and formation energy", "method": {"name": "r²SCAN", "program": "dft", "known_error": "On magnetic metals in our tests, it missed measured formation enthalpies by 0.08 eV per atom and volumes by 2% on average. Its competing phases and elements may have used one too. Put on one zero, their energies agreed within 0.13 meV per atom in nine of ten, but about one magnetic run in fifty ended in another state."}, "notes": ["A learned potential took the relaxation's first steps, and DFT finished it. No distortion of lower symmetry was looked for, except any that an order of spins or orbitals brings, so the crystal may be unstable against one.", "The hull is built from a list of measured and predicted phases of these elements, in the same method. Most of those were relaxed by a learned potential and then loosely by DFT, which in a few left the potential's cell as it was.", "In our tests the cohesive energies of 22 transition metals missed by 0.4 eV per atom on average, and a compound carries its elements' errors in proportion.", "The states at the Fermi level are averaged over about 0.1 eV.", "A label such as Nb1 counts that element's sites, in the structure's order.", "The formation energy is relative to bcc Nb, ferromagnetic fcc Co (lower in r²SCAN than its usual form) and N₂ molecules.", "Our list of phases has no other structure of this formula, so none was compared.", "r²SCAN can give a metal moments that are too large, or that the real one lacks, and can choose the wrong order."], "values": {"formation_energy_eV_per_atom": -0.53, "energy_above_hull_meV_per_atom": 0, "cohesive_energy_eV_per_atom": 6.24, "band_gap_eV": 0.0, "states_at_fermi_level_per_eV_per_atom": 0.57, "unenhanced_sommerfeld_coefficient_mJ_per_K2_per_mol_of_atoms": 1.35, "density_g_per_cm3": 8.57, "volume_Å3_per_atom": 13.94, "magnetic_order": "ferromagnetic", "kind_of_order_is_decided_in_this_method": true, "net_moment_μB_per_formula_unit": 3.02, "dimensions_of_bonding": 3, "is_polar": false, "nearest_neighbours_Å": {"Nb–N": 2.17, "Nb–Co": 2.51}, "neighbours": {"Nb1": "6 Co at 2.51 Å and 6 Nb at 3.00 Å [icosahedron]", "Nb2": "2 N at 2.17 Å (142° apart), 4 Co (2 at 2.76 and 2 at 3.00 Å) and 10 Nb (2 at 3.00, 4 at 3.06 and 4 at 3.08 Å)", "Co": "9 Nb (3 at 2.51, 3 at 2.76 and 3 at 3.00 Å) and 3 Co at 2.71 Å [icosahedron]", "N": "6 Nb at 2.17 Å [NNb₆ octahedron]"}, "lowest_mixture_of_other_formulas": [{"formula": "NbCo", "space_group": "Pm-3m", "share_of_atoms": 0.571, "formation_energy_eV_per_atom": -0.127, "structure_is_from": "the Materials Project"}, {"formula": "Nb2N", "space_group": "P-31m", "share_of_atoms": 0.429, "formation_energy_eV_per_atom": -1.052, "structure_is_from": "the Materials Project"}], "energy_above_that_mixture_meV_per_atom": -6}, "structure": {"origin_choice": 2, "cell": {"a": 11.601}, "sites": [["Nb", "16c", 0, 0, 0], ["Nb", "48f", 0.4385, 0.125, 0.125], ["Co", "32e", 0.2076, 0.2076, 0.2076], ["N", "16d", 0.5, 0.5, 0.5]], "relaxed_in": "r²SCAN", "before_relaxation": {"source": "a calculated one from the Materials Project", "space_group": "Fd-3m", "origin_choice": 2, "cell": {"a": 11.64}, "sites": [["Nb", "16c", 0, 0, 0], ["Nb", "48f", 0.439, 0.125, 0.125], ["Co", "32e", 0.2038, 0.2038, 0.2038], ["N", "16d", 0.5, 0.5, 0.5]]}}, "notes_on_the_results": {"notes": ["The relaxed crystal is itself among the listed phases, one from the Materials Project, and the Materials Project or the COD lists a sample in its space group."]}, "run_times": {"relaxation_and_ground_state": ["The learned potential PET-OMat, first guess at the structure, which DFT may not use (28 atoms): 7 s on 4 vCPUs (Intel Xeon).", "r²SCAN single point, 6 runs (spin-polarised): from 8 s (28 atoms, 3×3×3 k-mesh) to 75 s (56 atoms, 64 k-points, light settings) on 16 vCPUs, summing to 3.3 min.", "r²SCAN single point, 4 runs (28 atoms, 5×5×5 k-mesh, light settings): from 15 s to 82 s (spin-polarised) on 4 vCPUs (Intel Xeon), summing to 3.2 min.", "r²SCAN single point, 6 runs (spin-polarised): from 3 s (56 atoms, 64 k-points, light settings) to 8 s (112 atoms, 32 k-points, light settings) on one H100 GPU, summing to 31 s.", "r²SCAN relaxation, 3 runs (spin-polarised): from 23 s (28 atoms, 5×5×5 k-mesh, 5 steps) to 6.4 min (56 atoms, 64 k-points, 13 steps) on 16 vCPUs, summing to 8.6 min.", "r²SCAN single point with band energies (28 atoms, 6×6×6 k-mesh, bands at 29 k-points, spin-polarised): 4 s on one H100 GPU.", "Together these used 3.4 vCPU-hours and 35 s of an H100."]}}